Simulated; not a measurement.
{"formula": "ZrS2", "space_group": "P6_3mc", "property": "point defect", "of": {"defect": "S vacancy", "site": ["S", "2a", 0, 0, 0.1216]}, "method": {"name": "HSE06 supercell at one k-point, with the atoms held where r²SCAN+rVV10 left them after a search in PBEsol, and corrected for its size", "program": "VASP 6.6.1, with our DFT code for the band gap and the permittivities, and pydefect 0.10.1 for the correction", "known_error": "Seven anion vacancies' levels were 0.5 eV from measured ones on average."}, "notes": ["The remaining notes are on the crystal's structure and ground state.", "The gap in r²SCAN+rVV10 is typically 20 to 30% too narrow, by our tests."], "caution": "Some of these results are doubtful; see the notes after them.", "values": {"host_band_gap_eV": 1.78, "stable_charges": [2, 1, 0], "further_charges_may_be_stable": true, "transition_levels": [{"charges": "+2/+1", "above_valence_band_eV": null, "below_conduction_band_eV": null}, {"charges": "+1/0", "above_valence_band_eV": null, "below_conduction_band_eV": null}]}, "structure": {"cell": {"a": 3.677, "c": 11.854}, "sites": [["Zr", "2b", "1/3", "2/3", 0], ["S", "2a", 0, 0, 0.1216], ["S", "2b", "1/3", "2/3", 0.3785]], "relaxed_in": "r²SCAN+rVV10", "starting_structure": "a calculated one from the Open Quantum Materials Database"}, "ground_state": {"method": "r²SCAN+rVV10", "program": "our DFT code", "energy_above_hull_meV_per_atom": 0, "magnetic_order": "none"}, "notes_on_the_results": {"notes": ["Charges from +2 to 0 were calculated, in a supercell of 54 atoms whose images lie 11.0 Å apart. There, at one mean-value k-point, away from Γ, VASP relaxed six defect structures with PBEsol, and then, with r²SCAN+rVV10, the best at each charge that the defect held. A relaxation stops, often at its first step in the second functional, once it is predicted to gain under 4 meV more in the first or 8 meV in the second, and that gain is counted. One that runs out of steps may have up to 50 meV left. The size correction (after Kumagai and Oba) uses a static permittivity of 5 to 43 by axis. Of two sites it is on the one that is lowest at a charge of +2, by 0.01 eV in PBEsol. Its other charges were started only there, and on another site its levels may differ.", "VASP then ran HSE06 on two of the defect's structures and on the perfect cell, with the atoms held. Those are the states that were stable in r²SCAN or might become so, and the hybrid hasn't tested any other charge. The valence-band top is the perfect cell's highest level, moved by r²SCAN's step from its k-point to the true top, and the gap of 1.8 eV is HSE06's by our DFT code.", "A carrier is widely spread in the hybrid. In so small a cell its exchange with itself and the size correction then make its level too deep, so that isn't settled.", "As the Fermi level rises through the gap, the defect's charge goes from +2 to +1, then 0. (+2/+1) isn't settled, and came out 1.32 eV above the valence-band top and 0.46 eV below the conduction-band bottom. (+1/0) isn't settled: at a charge of 0, a further electron may well be held like the one before it, but this method can't show by how much. It isn't known whether the defect can turn negative.", "Counting from the valence-band top, the study from r²SCAN+rVV10's energies, in the same gap, has (+2/+1) not settled; (+1/0) not settled. Not all of that study's levels are settled.", "At a charge of +2, its 3 nearest Zr (at first 2.57 Å away) move about 0.35 Å outwards. At a charge of +1, with one unpaired electron and 74% of the atoms' spin on six Zr, its 3 nearest Zr (at first 2.57 Å away) move about 0.35 Å outwards.", "At a charge of +1 a carrier has a wide orbital, which in so small a cell gains up to 0.10 eV too much by exchange with itself, so it may be bound that much less. At a charge of +1 the structure wasn't relaxed in the hybrid, and may spread the electron too far in so polar a crystal, so its level may be deeper."]}, "run_times": {"this_property": ["Our DFT code, r²SCAN single point, 2 runs (6 atoms): 6 s (72 k-points) and 8 s (400 k-points) on 4 vCPUs (AMD EPYC).", "Our DFT code, r²SCAN single point with band energies, 4 runs (6 atoms): from 6 s (72 k-points, bands at 24 k-points) to 9 s (72 k-points, bands at 64 k-points) on 4 vCPUs (AMD EPYC), summing to 30 s.", "Our DFT code, HSE06 single point with band energies (6 atoms, 192 k-points, bands at 1 k-point): 22 s on 16 vCPUs (AMD EPYC).", "Our DFT code, r²SCAN DFPT Γ-point phonons, permittivity and Born charges with their ground state (6 atoms, 192 k-points, 576-point k-mesh for the density and further k-points of its own for the field's response): 22 s on 16 vCPUs (AMD EPYC).", "pydefect, finite-size charge corrections, 12 runs: 2 to 4 s each on 4 vCPUs, summing to 33 s.", "Its runs, timed or not, include those on the perfect crystal, and the semilocal search for the defect's structures."]}}